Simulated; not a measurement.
{"material": "amorphous Al₀.₈Dy₀.₂O₁.₅ on Ge", "family": "amorphous insulators on silicon, germanium and other cubic channels", "design": {"channel": "Ge", "host": "Al", "guest": "Dy", "share": 0.2, "nitrogen": 0}, "what": "one periodic stack of amorphous Al₀.₈Dy₀.₂O₁.₅ and Ge(001), with two interfaces", "formula": "Al45Dy11Ge88O100", "method": "A stack is periodic, with two abrupt interfaces on Ge(001), and has no native oxide, interlayer, hydrogen or fixed charge. The insulator has just enough extra anions to take the electrons of the faces' cut bonds. The insulator was melted and quenched between the faces by the learned potential PET-MAD, with every mass set to 25 u, under restraints that keep the channel whole, its back bonds free of anions, the anions apart and the film unpolarised. Then r²SCAN relaxed it for up to about eight steps at one k-point, with the channel's inner planes held, and lined up the two sides by the potentials at their atoms. The insulator's edges are medians over 6 cells of the glass alone, which PET-MAD quenched and r²SCAN relaxed. They are from PBE0 with 1/ε∞ of exact exchange, in one snapshot of PET-MAD's zero-point and 300 K vibrations. The channel's edges are HSE06's at r²SCAN's lattice, with the valence edge raised as spin–orbit coupling raises r²SCAN's. The code is our DFT code, but for the channel's lattice and spin–orbit shift and the glass's ε∞, which are VASP's.", "check_against_measurements": {"summary": "This method failed its check, against internal photoemission from one group on 12 channels and photoemission from seven groups on silicon. Between channels, a change in the insulator's conduction edge over the channel's valence edge was 0.68 eV off (root mean square), where 0.5 was allowed and predicting no change gives 0.70. A change of insulator was 0.69 eV off for electrons, against 0.64, and 0.87 for holes, against 0.92. Without silica, both were about twice as far off as predicting no change. Against internal photoemission, the conduction edges of insulators other than silica lay 0.5 eV too low on silicon, on average, and 0.5 eV too high on germanium. Barriers for holes were 0.7 eV too high on average, and Al₂O₃'s and HfO₂'s on silicon 0.9 to 2.3 eV too high. Nine of the alloy channels weren't compared, SiGe among them. The channel's gap, which the barrier for electrons subtracts, is unchecked, as are the density, the permittivity and the bonds.", "properties": {}}, "known_limit": "Where our DFT code holds a lanthanide's 4f shell in the core, it uses pslibrary's PAW files with an added f projector. That projector was set by agreement with VASP, so a repeat in VASP isn't wholly independent.", "caveats": ["The potential feels no long-range field, and it sets where the ions near the interface end up, and so the interface's dipole. Melting eight pairs again in r²SCAN moved their mean barriers by up to 0.7 eV, and the standard errors leave that out.", "A stack has a gap if r²SCAN gives it over 0.3 eV at its one k-point. The others are averaged in, and the mean is unsound if they are the majority.", "The learned potential treated Dy as Y. DFT has Dy with its 4f shell in the core, so the edges leave out any 4f levels.", "By our own rule, a cell is partly crystallised if its cations' strongest Bragg peak is over half a perfect crystal's. Glassy ones have 0.15 to 0.4 of it, and some lie between.", "The hybrid's gaps of these glasses can miss those of real films by about 2 eV either way. Silica's is 9.9 eV against a measured 8.9 (Afanas'ev and Stesmans, 2000)."], "against_photoemission": "This very pair wasn't compared. In the check's Al₂O₃ on Ge, the insulator's conduction edge over the channel's valence edge is 0.58 eV above one group's measured value, and the barrier for holes is 0.48 eV above what follows from that group's gap of the insulator. This design may miss by another amount.", "this_stack": {"electron_barrier_ev": 2.012, "hole_barrier_ev": 4.196, "r2scan_gap_at_one_k_point_ev": 0.596}, "mean_of_all_stacks": {"electron_barrier_ev": 2.745, "hole_barrier_ev": 3.46, "percent_with_a_gap": 80.0}, "partly_crystallised": false, "strongest_bragg_peak_of_the_cations": 0.167, "mean_atom_of_the_channel_faces": {"bonds_to_insulator_anions": 2.062, "bonds_to_insulator_cations": 0.062, "bonds_along_the_face": 0.0, "share_with_under_four_bonds": 0.0}, "largest_force_left_ev_angstrom": 0.167, "quench_ps": 13.8, "structure_from_learned_potential": {"lattice_angstrom": [[11.361, 0.0, 0.0], [0.0, 11.361, 0.0], [0.0, 0.0, 31.774]], "sites_fractional": [["Ge", 0.0063, 0.9979, 0.4487], ["Ge", 0.2621, 0.2655, 0.4474], ["Ge", 0.0316, 0.5246, 0.442], ["Ge", 0.2422, 0.7399, 0.4443], ["Ge", 0.524, 0.0435, 0.4504], ["Ge", 0.7264, 0.2489, 0.4403], ["Ge", 0.4581, 0.4857, 0.4703], ["Ge", 0.7739, 0.7806, 0.4616], ["Ge", 0.1328, 0.3769, 0.3992], ["Ge", 0.3822, 0.1346, 0.4023], ["Ge", 0.1296, 0.8784, 0.4014], ["Ge", 0.389, 0.6177, 0.4067], ["Ge", 0.6006, 0.3899, 0.4043], ["Ge", 0.8783, 0.1305, 0.4039], ["Ge", 0.6274, 0.8822, 0.4105], ["Ge", 0.8682, 0.6331, 0.4082], ["Ge", 0.0015, 0.2515, 0.358], ["Ge", 0.2555, 0.0049, 0.3589], ["Ge", 0.9976, 0.7514, 0.3593], ["Ge", 0.259, 0.5049, 0.3578], ["Ge", 0.5026, 0.2556, 0.3562], ["Ge", 0.7538, 0.9993, 0.3603], ["Ge", 0.5066, 0.7526, 0.362], ["Ge", 0.7465, 0.4999, 0.3611], ["Ge", 0.125, 0.125, 0.3129], ["Ge", 0.375, 0.375, 0.3129], ["Ge", 0.125, 0.625, 0.3129], ["Ge", 0.375, 0.875, 0.3129], ["Ge", 0.625, 0.125, 0.3129], ["Ge", 0.875, 0.375, 0.3129], ["Ge", 0.625, 0.625, 0.3129], ["Ge", 0.875, 0.875, 0.3129], ["Ge", 0.0, 0.0, 0.2682], ["Ge", 0.25, 0.25, 0.2682], ["Ge", 0.0, 0.5, 0.2682], ["Ge", 0.25, 0.75, 0.2682], ["Ge", 0.5, 0.0, 0.2682], ["Ge", 0.75, 0.25, 0.2682], ["Ge", 0.5, 0.5, 0.2682], ["Ge", 0.75, 0.75, 0.2682], ["Ge", 0.125, 0.375, 0.2235], ["Ge", 0.375, 0.125, 0.2235], ["Ge", 0.125, 0.875, 0.2235], ["Ge", 0.375, 0.625, 0.2235], ["Ge", 0.625, 0.375, 0.2235], ["Ge", 0.875, 0.125, 0.2235], ["Ge", 0.625, 0.875, 0.2235], ["Ge", 0.875, 0.625, 0.2235], ["Ge", 0.0, 0.25, 0.1788], ["Ge", 0.25, 0.0, 0.1788], ["Ge", 0.0, 0.75, 0.1788], ["Ge", 0.25, 0.5, 0.1788], ["Ge", 0.5, 0.25, 0.1788], ["Ge", 0.75, 0.0, 0.1788], ["Ge", 0.5, 0.75, 0.1788], ["Ge", 0.75, 0.5, 0.1788], ["Ge", 0.125, 0.125, 0.1341], ["Ge", 0.375, 0.375, 0.1341], ["Ge", 0.125, 0.625, 0.1341], ["Ge", 0.375, 0.875, 0.1341], ["Ge", 0.625, 0.125, 0.1341], ["Ge", 0.875, 0.375, 0.1341], ["Ge", 0.625, 0.625, 0.1341], ["Ge", 0.875, 0.875, 0.1341], ["Ge", 0.9988, 0.0009, 0.0906], ["Ge", 0.2561, 0.251, 0.0875], ["Ge", 0.9994, 0.5013, 0.089], ["Ge", 0.2584, 0.7463, 0.0891], ["Ge", 0.5036, 0.9966, 0.0882], ["Ge", 0.7505, 0.2509, 0.0882], ["Ge", 0.5036, 0.4897, 0.0877], ["Ge", 0.7616, 0.7455, 0.0912], ["Ge", 0.1234, 0.3783, 0.0451], ["Ge", 0.3913, 0.1312, 0.0421], ["Ge", 0.1368, 0.8865, 0.0496], ["Ge", 0.3849, 0.6193, 0.0438], ["Ge", 0.627, 0.3649, 0.0391], ["Ge", 0.8798, 0.1279, 0.0455], ["Ge", 0.6428, 0.8703, 0.0487], ["Ge", 0.8873, 0.6353, 0.0427], ["Ge", 0.0213, 0.2321, 0.0003], ["Ge", 0.2376, 0.0296, 0.0047], ["Ge", 0.0405, 0.758, 0.9991], ["Ge", 0.2266, 0.5248, 0.0027], ["Ge", 0.5408, 0.2043, 0.9893], ["Ge", 0.7559, 0.0026, 0.0021], ["Ge", 0.5463, 0.7219, 0.0066], ["Ge", 0.7468, 0.5156, 0.0038], ["Al", 0.3552, 0.5194, 0.6717], ["O", 0.3706, 0.4422, 0.7759], ["O", 0.7863, 0.7933, 0.5193], ["Al", 0.7385, 0.2963, 0.6171], ["O", 0.9742, 0.2667, 0.5387], ["O", 0.9769, 0.156, 0.7014], ["O", 0.1309, 0.3766, 0.75], ["Al", 0.2607, 0.6618, 0.6192], ["O", 0.2444, 0.5002, 0.6324], ["O", 0.9715, 0.2619, 0.9481], ["O", 0.268, 0.5711, 0.7123], ["Dy", 0.9298, 0.3669, 0.6955], ["O", 0.7192, 0.255, 0.9216], ["Dy", 0.1905, 0.5152, 0.5273], ["O", 0.5096, 0.6472, 0.8882], ["Al", 0.9218, 0.0303, 0.8336], ["O", 0.9755, 0.1909, 0.8259], ["Dy", 0.3438, 0.5178, 0.9037], ["Al", 0.9103, 0.7486, 0.8442], ["O", 0.646, 0.6145, 0.6643], ["Al", 0.2772, 0.7644, 0.8568], ["Al", 0.1128, 0.5571, 0.8327], ["O", 0.9596, 0.8033, 0.6641], ["Al", 0.6962, 0.4835, 0.7716], ["Al", 0.8988, 0.3819, 0.5135], ["Dy", 0.177, 0.9383, 0.5853], ["O", 0.4664, 0.0503, 0.6748], ["Dy", 0.0659, 0.2416, 0.8858], ["O", 0.5749, 0.8685, 0.7893], ["O", 0.1048, 0.8583, 0.7292], ["O", 0.8342, 0.1727, 0.6083], ["O", 0.8361, 0.4499, 0.9666], ["O", 0.6046, 0.6058, 0.78], ["Al", 0.4681, 0.3631, 0.7432], ["O", 0.0926, 0.1136, 0.575], ["O", 0.9962, 0.5448, 0.7067], ["Dy", 0.5828, 0.9174, 0.7185], ["O", 0.5136, 0.4517, 0.9323], ["Al", 0.6077, 0.2979, 0.8256], ["O", 0.1517, 0.6561, 0.9842], ["O", 0.1599, 0.5965, 0.7827], ["Al", 0.099, 0.8604, 0.6753], ["Al", 0.888, 0.5214, 0.5943], ["O", 0.1406, 0.0149, 0.798], ["O", 0.6029, 0.9736, 0.5719], ["O", 0.3688, 0.0209, 0.8368], ["O", 0.2213, 0.1412, 0.8752], ["Al", 0.5951, 0.1679, 0.6818], ["Al", 0.6412, 0.4651, 0.6792], ["O", 0.2895, 0.8022, 0.4917], ["Dy", 0.3892, 0.6419, 0.7644], ["O", 0.7343, 0.2184, 0.831], ["Al", 0.5236, 0.7105, 0.6658], ["O", 0.1918, 0.7865, 0.6387], ["Al", 0.2137, 0.8622, 0.9278], ["O", 0.1847, 0.1992, 0.4886], ["O", 0.702, 0.0925, 0.7163], ["O", 0.0208, 0.4611, 0.4939], ["Al", 0.496, 0.7851, 0.9125], ["O", 0.4839, 0.4579, 0.697], ["O", 0.4686, 0.2261, 0.7187], ["Al", 0.1297, 0.227, 0.5379], ["Al", 0.8414, 0.3385, 0.9297], ["O", 0.6126, 0.59, 0.574], ["O", 0.7865, 0.8949, 0.6125], ["O", 0.8373, 0.4189, 0.6348], ["Al", 0.3682, 0.7146, 0.5274], ["O", 0.1429, 0.6241, 0.4653], ["Al", 0.738, 0.0348, 0.5942], ["Al", 0.9432, 0.9238, 0.9207], ["Al", 0.4731, 0.9499, 0.5434], ["O", 0.5025, 0.8089, 0.9656], ["O", 0.8362, 0.9653, 0.9569], ["O", 0.2834, 0.9614, 0.9589], ["O", 0.4151, 0.9941, 0.7508], ["O", 0.8108, 0.3277, 0.4756], ["O", 0.9075, 0.3713, 0.8788], ["O", 0.8102, 0.4465, 0.808], ["O", 0.1801, 0.8798, 0.8723], ["O", 0.3575, 0.34, 0.8767], ["O", 0.7544, 0.5676, 0.8914], ["Al", 0.848, 0.1217, 0.7338], ["O", 0.1309, 0.1298, 0.9839], ["Al", 0.4319, 0.9255, 0.7995], ["O", 0.8936, 0.887, 0.4639], ["O", 0.5978, 0.3598, 0.7741], ["O", 0.1984, 0.3456, 0.564], ["O", 0.4903, 0.2039, 0.9367], ["O", 0.9917, 0.0362, 0.8857], ["O", 0.0904, 0.2953, 0.6494], ["Al", 0.3511, 0.1951, 0.8484], ["O", 0.3374, 0.777, 0.9083], ["O", 0.6375, 0.081, 0.9773], ["O", 0.9226, 0.0282, 0.7705], ["Al", 0.6699, 0.7471, 0.7811], ["O", 0.753, 0.4833, 0.7195], ["O", 0.2196, 0.6254, 0.8631], ["O", 0.659, 0.3102, 0.6676], ["O", 0.5945, 0.8873, 0.8897], ["O", 0.6494, 0.6233, 0.9815], ["O", 0.8186, 0.4758, 0.5469], ["O", 0.8412, 0.0325, 0.548], ["O", 0.0617, 0.8423, 0.947], ["Dy", 0.8337, 0.6677, 0.6883], ["O", 0.3798, 0.9793, 0.5883], ["Al", 0.0417, 0.9172, 0.7723], ["O", 0.6393, 0.1398, 0.467], ["O", 0.2208, 0.1412, 0.7082], ["Dy", 0.6616, 0.7626, 0.5758], ["Al", 0.1058, 0.1457, 0.6687], ["Al", 0.9365, 0.141, 0.5676], ["Al", 0.9137, 0.9086, 0.524], ["Al", 0.8566, 0.2894, 0.812], ["O", 0.7767, 0.998, 0.8519], ["O", 0.8504, 0.6642, 0.6116], ["Al", 0.912, 0.8084, 0.6117], ["O", 0.5134, 0.199, 0.8535], ["O", 0.447, 0.0178, 0.4967], ["O", 0.0002, 0.852, 0.569], ["O", 0.0396, 0.9957, 0.503], ["O", 0.8699, 0.2667, 0.756], ["Al", 0.5116, 0.9905, 0.6232], ["O", 0.1405, 0.4061, 0.838], ["Al", 0.5014, 0.323, 0.9006], ["O", 0.6464, 0.3362, 0.5779], ["O", 0.7374, 0.7816, 0.7326], ["O", 0.256, 0.6786, 0.5651], ["O", 0.7616, 0.7509, 0.8259], ["Al", 0.3696, 0.1025, 0.7154], ["O", 0.0416, 0.5035, 0.5887], ["O", 0.5578, 0.8484, 0.6449], ["O", 0.4882, 0.7959, 0.5417], ["O", 0.2771, 0.2316, 0.7989], ["Al", 0.6516, 0.4638, 0.5481], ["O", 0.6318, 0.1001, 0.6319], ["O", 0.4802, 0.7439, 0.7175], ["Al", 0.7281, 0.8569, 0.8661], ["O", 0.4033, 0.6425, 0.6422], ["Al", 0.6092, 0.5323, 0.8972], ["O", 0.3536, 0.7894, 0.8104], ["Al", 0.8519, 0.5035, 0.8585], ["Al", 0.1301, 0.5315, 0.734], ["Dy", 0.6538, 0.1015, 0.8948], ["O", 0.5886, 0.4592, 0.497], ["Al", 0.1372, 0.3997, 0.6119], ["O", 0.8661, 0.8127, 0.8922], ["Al", 0.2142, 0.0112, 0.846], ["O", 0.3762, 0.5711, 0.5092], ["Dy", 0.0984, 0.1805, 0.7648], ["O", 0.5875, 0.4123, 0.8608], ["O", 0.9689, 0.6058, 0.8459], ["Al", 0.2365, 0.3801, 0.794], ["O", 0.979, 0.8614, 0.8181], ["O", 0.3396, 0.3779, 0.4762], ["O", 0.1159, 0.0007, 0.6486], ["O", 0.2497, 0.455, 0.9553]]}, "structure_after_r2scan": {"lattice_angstrom": [[11.361, 0.0, 0.0], [0.0, 11.361, 0.0], [0.0, 0.0, 31.774]], "sites_fractional": [["Ge", 0.9959, 0.9921, 0.4462], ["Ge", 0.251, 0.2618, 0.4437], ["Ge", 0.0209, 0.5197, 0.4413], ["Ge", 0.2314, 0.739, 0.4433], ["Ge", 0.523, 0.0449, 0.448], ["Ge", 0.7231, 0.2469, 0.4374], ["Ge", 0.456, 0.4801, 0.4622], ["Ge", 0.7634, 0.7768, 0.4559], ["Ge", 0.1228, 0.3759, 0.3976], ["Ge", 0.3779, 0.1331, 0.4013], ["Ge", 0.123, 0.8773, 0.4004], ["Ge", 0.3806, 0.6232, 0.4058], ["Ge", 0.5957, 0.3837, 0.4024], ["Ge", 0.8736, 0.1286, 0.403], ["Ge", 0.6205, 0.8825, 0.4083], ["Ge", 0.8617, 0.6278, 0.4068], ["Ge", 0.9971, 0.2474, 0.3564], ["Ge", 0.2527, 0.0017, 0.3579], ["Ge", 0.9938, 0.7481, 0.3584], ["Ge", 0.2555, 0.5035, 0.3573], ["Ge", 0.4987, 0.2519, 0.3545], ["Ge", 0.7518, 0.997, 0.3591], ["Ge", 0.5026, 0.7508, 0.3601], ["Ge", 0.7414, 0.4956, 0.3597], ["Ge", 0.125, 0.125, 0.3129], ["Ge", 0.375, 0.375, 0.3129], ["Ge", 0.125, 0.625, 0.3129], ["Ge", 0.375, 0.875, 0.3129], ["Ge", 0.625, 0.125, 0.3129], ["Ge", 0.875, 0.375, 0.3129], ["Ge", 0.625, 0.625, 0.3129], ["Ge", 0.875, 0.875, 0.3129], ["Ge", 0.0, 0.0, 0.2682], ["Ge", 0.25, 0.25, 0.2682], ["Ge", 0.0, 0.5, 0.2682], ["Ge", 0.25, 0.75, 0.2682], ["Ge", 0.5, 0.0, 0.2682], ["Ge", 0.75, 0.25, 0.2682], ["Ge", 0.5, 0.5, 0.2682], ["Ge", 0.75, 0.75, 0.2682], ["Ge", 0.125, 0.375, 0.2235], ["Ge", 0.375, 0.125, 0.2235], ["Ge", 0.125, 0.875, 0.2235], ["Ge", 0.375, 0.625, 0.2235], ["Ge", 0.625, 0.375, 0.2235], ["Ge", 0.875, 0.125, 0.2235], ["Ge", 0.625, 0.875, 0.2235], ["Ge", 0.875, 0.625, 0.2235], ["Ge", 0.0, 0.25, 0.1788], ["Ge", 0.25, 0.0, 0.1788], ["Ge", 0.0, 0.75, 0.1788], ["Ge", 0.25, 0.5, 0.1788], ["Ge", 0.5, 0.25, 0.1788], ["Ge", 0.75, 0.0, 0.1788], ["Ge", 0.5, 0.75, 0.1788], ["Ge", 0.75, 0.5, 0.1788], ["Ge", 0.125, 0.125, 0.1341], ["Ge", 0.375, 0.375, 0.1341], ["Ge", 0.125, 0.625, 0.1341], ["Ge", 0.375, 0.875, 0.1341], ["Ge", 0.625, 0.125, 0.1341], ["Ge", 0.875, 0.375, 0.1341], ["Ge", 0.625, 0.625, 0.1341], ["Ge", 0.875, 0.875, 0.1341], ["Ge", 0.9959, 0.0023, 0.0899], ["Ge", 0.2534, 0.2513, 0.0875], ["Ge", 0.9963, 0.5025, 0.0892], ["Ge", 0.2541, 0.7495, 0.0896], ["Ge", 0.5004, 0.9992, 0.0879], ["Ge", 0.7483, 0.252, 0.0883], ["Ge", 0.4997, 0.4918, 0.0883], ["Ge", 0.7573, 0.7484, 0.0898], ["Ge", 0.1183, 0.3768, 0.0455], ["Ge", 0.3817, 0.1284, 0.0401], ["Ge", 0.1296, 0.8835, 0.048], ["Ge", 0.379, 0.6221, 0.0451], ["Ge", 0.6205, 0.3655, 0.0398], ["Ge", 0.8737, 0.1278, 0.0439], ["Ge", 0.634, 0.8719, 0.0467], ["Ge", 0.8803, 0.6307, 0.0409], ["Ge", 0.019, 0.2311, 0.9997], ["Ge", 0.2295, 0.023, 0.0019], ["Ge", 0.0353, 0.7512, 0.9983], ["Ge", 0.2234, 0.5235, 0.005], ["Ge", 0.5309, 0.2069, 0.9886], ["Ge", 0.7444, 0.0051, 0.0007], ["Ge", 0.5334, 0.7243, 0.0051], ["Ge", 0.7335, 0.515, 0.0027], ["Al", 0.3325, 0.5047, 0.6673], ["O", 0.3456, 0.4234, 0.7691], ["O", 0.7668, 0.7845, 0.5134], ["Al", 0.6809, 0.2505, 0.6142], ["O", 0.9536, 0.2526, 0.5319], ["O", 0.9523, 0.1398, 0.6969], ["O", 0.0966, 0.3602, 0.741], ["Al", 0.2369, 0.6428, 0.614], ["O", 0.219, 0.4843, 0.6289], ["O", 0.9702, 0.2691, 0.9482], ["O", 0.2432, 0.5602, 0.7073], ["Dy", 0.9054, 0.3529, 0.6926], ["O", 0.738, 0.2118, 0.9193], ["Dy", 0.2027, 0.4895, 0.5176], ["O", 0.4918, 0.6519, 0.8808], ["Al", 0.9027, 0.0148, 0.8305], ["O", 0.9393, 0.1771, 0.8222], ["Dy", 0.3223, 0.5435, 0.9074], ["Al", 0.8879, 0.7368, 0.8414], ["O", 0.6254, 0.6011, 0.6602], ["Al", 0.2492, 0.7589, 0.8516], ["Al", 0.0883, 0.5387, 0.8317], ["O", 0.9409, 0.7857, 0.6597], ["Al", 0.673, 0.4665, 0.7675], ["Al", 0.8863, 0.3791, 0.5113], ["Dy", 0.1548, 0.9285, 0.5812], ["O", 0.4466, 0.0318, 0.671], ["Dy", 0.0333, 0.2257, 0.8817], ["O", 0.5444, 0.8426, 0.7843], ["O", 0.0866, 0.8449, 0.7254], ["O", 0.8073, 0.1628, 0.6021], ["O", 0.796, 0.444, 0.9604], ["O", 0.5846, 0.5896, 0.7773], ["Al", 0.4448, 0.3472, 0.7366], ["O", 0.0701, 0.1041, 0.5716], ["O", 0.9691, 0.5351, 0.7033], ["Dy", 0.5576, 0.8943, 0.7151], ["O", 0.4945, 0.4659, 0.9285], ["Al", 0.5679, 0.291, 0.8218], ["O", 0.1466, 0.651, 0.9818], ["O", 0.1464, 0.5513, 0.7804], ["Al", 0.0801, 0.8435, 0.6711], ["Al", 0.8471, 0.5059, 0.5952], ["O", 0.1217, 0.0057, 0.7963], ["O", 0.5833, 0.9638, 0.5685], ["O", 0.3502, 0.9664, 0.8376], ["O", 0.2036, 0.1384, 0.8704], ["Al", 0.5692, 0.1481, 0.6814], ["Al", 0.6407, 0.4477, 0.6705], ["O", 0.2692, 0.7983, 0.4927], ["Dy", 0.3744, 0.6194, 0.7589], ["O", 0.6916, 0.2057, 0.8274], ["Al", 0.5017, 0.6931, 0.6597], ["O", 0.17, 0.7718, 0.6319], ["Al", 0.1935, 0.8549, 0.9248], ["O", 0.1728, 0.1978, 0.4854], ["O", 0.6795, 0.067, 0.7117], ["O", 0.011, 0.4606, 0.4941], ["Al", 0.4743, 0.7854, 0.9081], ["O", 0.4602, 0.4419, 0.6914], ["O", 0.4443, 0.2045, 0.7165], ["Al", 0.1085, 0.2163, 0.5341], ["Al", 0.8302, 0.3256, 0.9297], ["O", 0.5923, 0.5781, 0.5687], ["O", 0.7685, 0.8853, 0.6088], ["O", 0.7824, 0.4237, 0.6384], ["Al", 0.3531, 0.7039, 0.5249], ["O", 0.1388, 0.6146, 0.4613], ["Al", 0.7198, 0.0206, 0.589], ["Al", 0.924, 0.9147, 0.9192], ["Al", 0.4545, 0.9406, 0.539], ["O", 0.4729, 0.7905, 0.9618], ["O", 0.8222, 0.9527, 0.9573], ["O", 0.2665, 0.9556, 0.9545], ["O", 0.3879, 0.9718, 0.7467], ["O", 0.8106, 0.3403, 0.4674], ["O", 0.8891, 0.367, 0.8795], ["O", 0.7847, 0.4245, 0.8048], ["O", 0.1543, 0.874, 0.8704], ["O", 0.3257, 0.3624, 0.8771], ["O", 0.7324, 0.5682, 0.8824], ["Al", 0.8256, 0.0999, 0.7286], ["O", 0.1234, 0.1257, 0.9825], ["Al", 0.4008, 0.8944, 0.794], ["O", 0.8856, 0.8786, 0.4606], ["O", 0.5703, 0.3476, 0.77], ["O", 0.1722, 0.3367, 0.5607], ["O", 0.489, 0.217, 0.9346], ["O", 0.9704, 0.0267, 0.8833], ["O", 0.0679, 0.2761, 0.646], ["Al", 0.3084, 0.231, 0.8465], ["O", 0.3135, 0.7646, 0.904], ["O", 0.6193, 0.0789, 0.9787], ["O", 0.9068, 0.0138, 0.7661], ["Al", 0.6492, 0.7306, 0.7785], ["O", 0.7335, 0.4682, 0.7169], ["O", 0.187, 0.62, 0.8611], ["O", 0.6313, 0.2875, 0.667], ["O", 0.5791, 0.8869, 0.8892], ["O", 0.6384, 0.626, 0.982], ["O", 0.7926, 0.4542, 0.546], ["O", 0.8224, 0.0206, 0.5432], ["O", 0.0442, 0.8335, 0.9459], ["Dy", 0.8105, 0.652, 0.6842], ["O", 0.359, 0.9683, 0.5836], ["Al", 0.0264, 0.9045, 0.7694], ["O", 0.6388, 0.1384, 0.4661], ["O", 0.197, 0.1228, 0.7053], ["Dy", 0.6447, 0.7507, 0.5715], ["Al", 0.0825, 0.1291, 0.6656], ["Al", 0.9144, 0.1322, 0.563], ["Al", 0.8984, 0.8983, 0.52], ["Al", 0.8174, 0.2658, 0.8054], ["O", 0.7561, 0.9899, 0.8472], ["O", 0.8201, 0.6562, 0.6062], ["Al", 0.8915, 0.7952, 0.6078], ["O", 0.4645, 0.2025, 0.8491], ["O", 0.4402, 0.0127, 0.4924], ["O", 0.98, 0.8385, 0.5648], ["O", 0.0261, 0.9894, 0.5007], ["O", 0.8356, 0.2461, 0.7503], ["Al", 0.4896, 0.9757, 0.6189], ["O", 0.1075, 0.3861, 0.8343], ["Al", 0.468, 0.3352, 0.8996], ["O", 0.6065, 0.322, 0.5762], ["O", 0.7142, 0.7645, 0.7294], ["O", 0.2424, 0.6475, 0.5596], ["O", 0.7404, 0.7478, 0.8226], ["Al", 0.3453, 0.0817, 0.7119], ["O", 0.9956, 0.4766, 0.5964], ["O", 0.5377, 0.8328, 0.6393], ["O", 0.4718, 0.7872, 0.5385], ["O", 0.2423, 0.2331, 0.7953], ["Al", 0.627, 0.4464, 0.5455], ["O", 0.6089, 0.0983, 0.6266], ["O", 0.4563, 0.7255, 0.7111], ["Al", 0.7091, 0.8512, 0.8639], ["O", 0.3798, 0.6263, 0.6367], ["Al", 0.5883, 0.5345, 0.8902], ["O", 0.3173, 0.7593, 0.8022], ["Al", 0.8297, 0.4882, 0.8542], ["Al", 0.1052, 0.5174, 0.7278], ["Dy", 0.6279, 0.1006, 0.8872], ["O", 0.5743, 0.4377, 0.4935], ["Al", 0.1097, 0.3848, 0.6094], ["O", 0.8475, 0.806, 0.8892], ["Al", 0.2032, 0.0031, 0.8437], ["O", 0.3757, 0.57, 0.501], ["Dy", 0.0744, 0.1686, 0.7615], ["O", 0.5659, 0.4022, 0.8593], ["O", 0.9436, 0.5927, 0.8392], ["Al", 0.1996, 0.3832, 0.7861], ["O", 0.9606, 0.8479, 0.8148], ["O", 0.3266, 0.3794, 0.4712], ["O", 0.0947, 0.9847, 0.6446], ["O", 0.2541, 0.451, 0.9588]]}, "definitions": "The barrier for holes is the channel's valence edge less the insulator's, and that for electrons is the insulator's conduction edge less the channel's. By our own rule, the glass's valence edge passes over one filled level for every 20 anions, which in oxides usually puts it 0.2 to 0.7 eV under the highest, and with nitrogen can put it further. Its conduction edge passes over up to as many empty levels that are spread over fewer than ten atoms.", "run_times": ["r²SCAN and HSE06 on the channel's crystal in our DFT code (8 atoms): 44 s on 16 vCPUs (Intel Xeon).", "melt, quench and vibrations of the glass with PET-MAD, 6 runs (115 atoms): 1,027 to 2,901 s each on 4 vCPUs (AMD EPYC, Intel Xeon).", "r²SCAN relaxation of the glass in our DFT code, 6 runs (115 atoms): 144 to 357 s each on 16 vCPUs (AMD EPYC, Intel Xeon).", "levels of the glass in our DFT code, once with HSE06 and twice with dielectric-dependent PBE0, 6 runs (115 atoms): 161 to 325 s each on 16 vCPUs (AMD EPYC, Intel Xeon).", "melt and quench of the insulator on the channel with PET-MAD, 10 runs (244 atoms): 864 to 1,401 s each on 16 vCPUs (AMD EPYC).", "r²SCAN relaxation of the stack in our DFT code, 10 runs (244 atoms): 256 to 697 s each on 16 vCPUs (AMD EPYC, Intel Xeon)."]}